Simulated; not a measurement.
{"formula": "GeS2", "space_group": "Fdd2", "property": "Seebeck coefficient against doping and temperature", "of": {"carriers": "electrons"}, "method": {"name": "Boltzmann equation at a constant relaxation time, on r²SCAN's bands with spin–orbit coupling and without rVV10", "program": "The DFT code and BoltzTraP2 26.3.1", "known_error": "In our only tests with gaps over 1 eV in r²SCAN, on three oxides and TiCoSb, whose gaps reach 2.2 eV, it fell short of all 14 measured coefficients, typically by a third. Our checks add no k-points between the lines that a note describes, so a value can occasionally be off by several times what they show, above all where many bands cross near an edge, as in a supercell."}, "notes": ["Each mass is that of one parabolic band with as many electrons and the same conductivity or Seebeck coefficient.", "The values without an axis are for grains of all orientations side by side.", "While one sign of carrier conducts, the coefficient depends on how the relaxation time changes with energy, and not on its length. The second set of values has scattering in proportion to the density of states, which in doped crystals missed measurements by more, nearly always falling short, and sometimes had the wrong sign.", "The highest power factor is sought among the dopings of 10¹⁷ to 10²¹ per cm³ that give the coefficient the carriers' own sign, and leave the Fermi level within 0.5 eV of the gap.", "Doping only moves the Fermi level in the static crystal's bands, which is crude at 10²¹ per cm³. Phonon drag and polarons are left out, and whether the crystal can be so doped or so heated isn't calculated.", "The remaining notes are on the crystal's structure and ground state.", "The gap in r²SCAN+rVV10 is typically 20 to 30% too narrow, by our tests."], "structure": {"cell": {"a": 11.761, "b": 22.524, "c": 6.886}, "sites": [["Ge", "8a", 0, 0, 0], ["Ge", "16b", 0.1242, 0.1124, 0.2664], ["S", "16b", 0.0498, 0.4258, 0.3033], ["S", "16b", 0.0596, 0.3716, 0.8174], ["S", "16b", 0.0908, 0.2712, 0.4115]], "relaxed_in": "r²SCAN+rVV10", "starting_structure": "a calculated one from the Materials Project"}, "values": {"net_doping_per_cm3": [1e+18, 1e+19, 1e+20, 1e+21], "seebeck_coefficient_microvolt_per_K": {"300 K": [-633, -435, -239, -62], "600 K": [-702, -503, -306, -121], "900 K": [-744, -545, -347, -157]}, "seebeck_coefficient_with_scattering_by_density_of_states_microvolt_per_K": {"300 K": [-618, -421, -232, -43], "600 K": [-682, -483, -285, -87], "900 K": [-712, -514, -316, -118]}, "seebeck_coefficient_by_axis_microvolt_per_K": {"a": {"300 K": [-645, -447, -250, -75], "600 K": [-719, -520, -323, -139], "900 K": [-762, -563, -365, -172]}, "b": {"300 K": [-620, -422, -225, -35], "600 K": [-673, -475, -276, -85], "900 K": [-710, -512, -314, -124]}, "c": {"300 K": [-634, -436, -242, -66], "600 K": [-705, -507, -309, -120], "900 K": [-744, -545, -347, -153]}}, "conductivity_over_relaxation_time_1e18_per_ohm_m_s": {"300 K": [0.015, 0.15, 1.5, 14], "600 K": [0.014, 0.14, 1.4, 14], "900 K": [0.014, 0.14, 1.4, 13]}, "conductivity_over_relaxation_time_by_axis_1e18_per_ohm_m_s": {"a": {"300 K": [0.018, 0.18, 1.8, 20], "600 K": [0.019, 0.19, 1.9, 21], "900 K": [0.02, 0.2, 2.0, 21]}, "b": {"300 K": [0.016, 0.16, 1.6, 11], "600 K": [0.013, 0.13, 1.3, 9.8], "900 K": [0.011, 0.11, 1.1, 8.6]}, "c": {"300 K": [0.011, 0.11, 1.1, 11], "600 K": [0.011, 0.11, 1.1, 11], "900 K": [0.01, 0.1, 1.0, 9.9]}}, "fermi_level_above_the_conduction_band_bottom_eV": {"300 K": [-0.13, -0.07, 0.0, 0.12], "600 K": [-0.31, -0.19, -0.06, 0.11], "900 K": [-0.5, -0.32, -0.14, 0.08]}, "conductivity_mass_in_electron_masses": {"300 K": [1.9, 1.9, 1.9, 2.0], "600 K": [2.0, 2.0, 2.0, 2.1], "900 K": [2.1, 2.1, 2.1, 2.2]}, "seebeck_mass_in_electron_masses": {"300 K": [3.0, 2.9, 2.9, 2.1], "600 K": [2.5, 2.5, 2.5, 2.3], "900 K": [2.3, 2.3, 2.3, 2.2]}, "highest_power_factor_over_relaxation_time_1e10_W_per_m_K2_s": {"300 K": 9.7, "600 K": 21, "900 K": 32}, "doping_at_that_power_factor_per_cm3": {"300 K": 2e+20, "600 K": 6e+20, "900 K": 9e+20}, "seebeck_coefficient_at_that_power_factor_microvolt_per_K": {"300 K": -169, "600 K": -156, "900 K": -163}, "gap_of_these_bands_eV": 2.74}, "ground_state": {"method": "r²SCAN+rVV10", "program": "dft", "energy_above_hull_meV_per_atom": 6, "magnetic_order": "none"}, "notes_on_the_results": {"notes": ["The bands have a gap of 2.74 eV, against a gap of 2.74 eV without spin–orbit coupling.", "Within 0.3 eV of their bottom, the conduction bands have minima at a point near k = (0, 0.5, 0.17) (4 valleys, with one spin), at a point near k = (0.01, 0.46, 0.15) (2 valleys, with one spin, 0.01 eV higher), at Γ (one valley, 0.17 eV higher) and at a point near k = (0.24, 0.01, 0.26) (4 valleys, 0.23 eV higher). Here k is in the reciprocal axes of the conventional cell. Valleys with a barrier of under 15 meV between them count as one. Where the coupling parts the spins, a valley that is named for a point may lie beside it. Where two bands cross, the interpolation can make the crossing look like a valley.", "The sums count the calculated bands' states within 1.2 eV of the band edges, with BoltzTraP2's limit on the Fermi function's argument (fd._FD_XMAX) set to 60. For the second set, our script finds the mean squared velocity at each energy in bins of 0.005 meV, on up to eight randomly shifted k-meshes.", "BoltzTraP2 interpolated the bands from 563 k-points that symmetry leaves distinct, and misses further points near the edges by about 1 meV. The crystal's lattice planes lie up to 11.3 Å apart, so each k-point near a band edge was put on a line of 16 across the zone, at right angles to those planes. As a check, the sums were repeated with lines of half as many, and with a Fourier series that is smoother from one line to the next, each time with other random shifts. That changes the given tables of Seebeck coefficients and conductivities by 2% or less, with a coefficient's size taken as at least 86 μV/K and at most 500.", "The remaining notes are on the crystal's structure and ground state.", "The crystal lies 6 meV per atom above another structure of this formula, a measured one (COD 1528803) in space group I-42d."]}, "run_times": {"this_property": ["r²SCAN single point, 2 runs (18 atoms): 12 s (20 k-points) and 33 s (96 k-points) on 4 vCPUs (AMD EPYC).", "r²SCAN single point with band energies, 2 runs (18 atoms, 20 k-points): 18 s (bands at 55 k-points) and 19 s (bands at 37 k-points) on 16 vCPUs (AMD EPYC).", "r²SCAN single point with band energies (18 atoms, 20 k-points, bands at 20 k-points): 23 s on 4 vCPUs (AMD EPYC).", "r²SCAN+SOC single point with band energies, 5 runs (18 atoms, 20 k-points): from 36 s (bands at 20 k-points) to 8.0 min (bands at 223 k-points) on 16 vCPUs, summing to 15 min.", "BoltzTraP2, band interpolation and Boltzmann transport, 3 runs (18 atoms, 36 bands): from 45 s to 54 s (both of those: 563 irreducible k-points) on 4 vCPUs (Intel Xeon), summing to 2.5 min.", "BoltzTraP2, band interpolation and search for valleys (18 atoms, 36 bands, 123 irreducible k-points): 3 s on 4 vCPUs (Intel Xeon).", "Together these used 4.3 vCPU-hours."]}}